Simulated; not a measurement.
{"formula": "Sc3Rh2Ge4", "space_group": "C2/m", "property": "electric field gradients and quadrupole couplings", "method": {"name": "r²SCAN", "program": "dft", "known_error": "In our tests on 74 crystals, 83 quadrupole couplings of various elements lay typically 10% from the measured ones, and within 25% four times in five, though small ones can be far off."}, "notes": ["The gradients are for atoms at rest. Vzz is the tensor's principal value of largest size. A coupling is the size of eQVzz/h, for the isotope's tabulated quadrupole moment Q (Stone, IAEA, INDC(NDS)-0833, 2021). A site's number counts its element's sites in the structure's order."], "caution": "Some of these results are doubtful; see the notes after them.", "values": {"sites": {"Sc1": {"Vzz_1e21_V_per_m2": -1.1, "asymmetry": 0.31, "Vzz_axis": "at 27° to its shortest bond (to Ge)", "isotope": "45Sc", "quadrupole_coupling_size_MHz": 5.85, "highest_NQR_line_MHz": 1.24}, "Sc2": {"Vzz_1e21_V_per_m2": -1.72, "asymmetry": 0.17, "Vzz_axis": "towards a neighbouring Rh", "isotope": "45Sc", "quadrupole_coupling_size_MHz": 9.13, "highest_NQR_line_MHz": 1.95}, "Rh": {"Vzz_1e21_V_per_m2": 4.73, "asymmetry": 0.8}, "Ge1": {"Vzz_1e21_V_per_m2": -9.21, "asymmetry": 0.92, "isotope": "73Ge", "quadrupole_coupling_size_MHz": 43.6, "highest_NQR_line_MHz": 6.75}, "Ge2": {"Vzz_1e21_V_per_m2": -11.7, "asymmetry": 0.43, "isotope": "73Ge", "quadrupole_coupling_size_MHz": 55.7, "highest_NQR_line_MHz": 9.14}}}, "structure": {"cell": {"a": 10.356, "b": 4.152, "c": 7.855, "beta": 111.11}, "sites": [["Sc", "2a", 0, 0, 0], ["Sc", "4i", 0.3701, 0, 0.309], ["Rh", "4i", 0.3172, 0, 0.6382], ["Ge", "4i", 0.0774, 0, 0.3958], ["Ge", "4i", 0.2891, 0, 0.9317]], "relaxed_in": "r²SCAN", "starting_structure": "a calculated one from the Alexandria database"}, "ground_state": {"method": "r²SCAN", "program": "dft", "energy_above_hull_meV_per_atom": 41, "magnetic_order": "none"}, "notes_on_the_results": {"notes": ["At Rh, Ge1 and Ge2, a coarser mesh of k-points may change the gradient by up to a quarter, or by 0.04 × 10²¹ V/m² where it is small.", "Where the asymmetry is near 1, Vzz's sign and axis say little."]}, "run_times": {"this_property": ["r²SCAN single point with electric field gradients, 2 runs (9 atoms): 20 s (1,280 k-points) and 36 s (2,800 k-points) on 16 vCPUs (AMD EPYC)."]}}